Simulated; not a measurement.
{"formula": "Ca2PaPuAs4", "space_group": "P2/m", "property": "band gap", "method": {"name": "HSE06, without phonons or spin–orbit coupling", "program": "dft", "known_error": "We have no test on such magnets, and in our tests on four magnetic dioxides of actinides HSE06 missed the measured gap by 0.3 eV on average."}, "notes": ["HSE06 with spin–orbit coupling isn't set up here for magnets.", "Spin–orbit coupling, which is left out, splits a partly filled f shell, and may change this gap markedly.", "The remaining notes are on the crystal's structure and ground state.", "Few compounds of Pa have been made, so a missing competing phase is likelier than usual.", "A partly filled 5f shell has several states in r²SCAN, and a calculation can end in one that is up to 0.1 eV per atom above the lowest, with another gap and another ranking of the magnetic orders. In our tests, r²SCAN's volumes for metals with moments on plutonium ran from 6% too small to 10% too large.", "The ground state's moments on plutonium are the spins alone, without the orbital moments that spin–orbit coupling brings. The real moments on plutonium, and their order, may be quite different, and in many such metals they vanish.", "DFT can miss strong correlation in the 5f bands of protactinium and plutonium, so the real states at the Fermi level may be quite different.", "r²SCAN+rVV10 can give a metal moments that are too large, or that the real one lacks, and can choose the wrong order."], "caution": "The crystal's structure or ground state is in some doubt; see the notes after the results.", "values": {"band_gap_eV": 0.09, "gap_type": "direct", "valence_top_at": "Γ", "conduction_bottom_at": "Γ", "least_direct_gap_eV": 0.09, "band_gap_with_spin_orbit_eV": null}, "structure": {"cell": {"a": 7.207, "b": 4.197, "c": 7.254, "beta": 109.45}, "sites": [["Ca", "1a", 0, 0, 0], ["Ca", "1f", 0, 0.5, 0.5], ["Pa", "1e", 0.5, 0.5, 0], ["Pu", "1g", 0.5, 0, 0.5], ["As", "2m", 0.267, 0, 0.7637], ["As", "2n", 0.2654, 0.5, 0.2442]], "relaxed_in": "r²SCAN+rVV10", "starting_structure": "a calculated one from the Alexandria database"}, "ground_state": {"method": "r²SCAN+rVV10", "program": "dft", "energy_above_hull_meV_per_atom": 7, "band_gap_eV": 0.0, "band_gap_with_spin_orbit_eV": 0.0, "magnetic_order": "ferromagnetic", "kind_of_order_is_decided_in_this_method": false}, "notes_on_the_results": {"notes": ["Both edges belong to the majority spin.", "The remaining notes are on the crystal's structure and ground state.", "The magnetic order is undecided, since the lowest states are too close to rank with confidence.", "The ground state's bands, in r²SCAN+rVV10, touch or overlap only slightly, and that functional can close a real gap.", "Spin–orbit coupling takes the ground state's density of states at the Fermi level from 0.02 to 0.10 per eV per atom."]}, "run_times": {"this_property": ["HSE06 single point with band energies, with its SCF unconverged, 2 runs (8 atoms, 80 k-points, bands at 5 k-points, spin-polarised): 1.7 to 4.6 min each on 16 vCPUs (Intel Xeon).", "PBEsol+U single point, 2 runs (8 atoms, 12 k-points, spin-polarised): 13 s to 1.8 min each on 4 vCPUs (Intel Xeon).", "PBEsol+U search for the lowest filling of the orbitals (8 atoms, 12 k-points, spin-polarised, light settings): 35 s on 4 vCPUs (Intel Xeon).", "HSE06 single point with band energies, 3 runs (8 atoms, 80 k-points, spin-polarised): from 6.5 min to 23 min (both of those: bands at 7 k-points) on 16 vCPUs, summing to 37 min.", "Together these used 12 vCPU-hours."]}}